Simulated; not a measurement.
{"formula": "AgIn2SbTe2", "space_group": "I-4m2", "property": "piezoelectric response", "method": {"name": "r²SCAN+rVV10, from the Berry phases and stresses of strained cells, the Born charges and the vibrations at Γ, at 0 K, with the response to a field in r²SCAN", "program": "dft", "known_error": "In our tests of r²SCAN on three crystals like wurtzite, d₃₃ was 2 to 20% from the measured one, and a soft crystal's coefficients, or those whose electrons' and atoms' parts largely cancel, can be much further off."}, "notes": ["The coefficients are the independent ones of one domain, in Voigt's notation, with x along a and y in the plane of a and b. e is for a held strain, and d for a free crystal.", "The values leave out spin–orbit coupling.", "The remaining notes are on the crystal's structure and ground state.", "r²SCAN+rVV10 puts Cu's and Ag's filled d levels too high, so such a compound's gap is typically 0.6 to 1.1 eV too narrow, and can close.", "With spin–orbit coupling a gap in r²SCAN+rVV10 is usually too narrow, so it needn't be nearer the real one than the gap without."], "caution": "Some of these results are doubtful; see the notes after them.", "structure": {"cell": {"a": 4.563, "c": 19.538}, "sites": [["Ag", "2a", 0, 0, 0], ["In", "4e", 0, 0, 0.3338], ["Sb", "2c", 0, 0.5, 0.25], ["Te", "4f", 0, 0.5, 0.5804]], "relaxed_in": "r²SCAN+rVV10", "starting_structure": "a calculated one, made by putting other elements into a structure from the Materials Project or the Crystallography Open Database and relaxing it with the learned potential PET-OMat"}, "values": {"largest_longitudinal_e_C_per_m2": null, "largest_longitudinal_d_pC_per_N": null, "largest_shear_d_pC_per_N": null, "size_of_hydrostatic_d_pC_per_N": null, "largest_longitudinal_g_mV_m_per_N": null, "largest_thickness_coupling_k2_percent": null, "largest_shear_thickness_coupling_k2_percent": null, "largest_clamped_film_e31f_C_per_m2": null, "largest_harvesting_figure_GPa": null, "e_C_per_m2": null, "d_pC_per_N": null}, "ground_state": {"method": "r²SCAN+rVV10", "program": "dft", "energy_above_hull_meV_per_atom": 17, "magnetic_order": "none"}, "notes_on_the_results": {"notes": ["The numbers that follow are only as calculated, and are too unsure to count as results. In r²SCAN+rVV10 the least direct gap is only 0.11 eV, which is too small for us to rely on the response to a field.", "Piezoelectric stress coefficients, with x along a and y in the plane of a and b: e₁₅ = 0.02 and e₃₁ = 0.03 C/m². Strain coefficients, for a free crystal, as calculated but too unsure to count: d₁₅ = 1.1 and d₃₁ = 0.7 pC/N.", "Elastic constants, with the atoms free and no field: C₁₁ = 71.8, C₁₂ = 25.2, C₁₃ = 38.1, C₃₃ = 58.2, C₄₄ = 20.3 and C₆₆ = 9.8 GPa.", "The longitudinal e is largest in size along (x, y, z) = (0.82, 0.00, 0.58), at +0.03 C/m². Of that, −0.76 comes from the electrons with the atoms held, and +0.79 from the atoms' shifts.", "A plate's most nearly longitudinal thickness vibration has a coupling k² of under 0.1%, however the plate is cut. A shear thickness vibration's k² is under 0.1% in any cut.", "In a film that its substrate holds in the plane, the transverse coefficient e₃₁,f, which is the charge on its faces for a stretch in the plane, is up to 0.03 C/m² in size, with the film's normal along c. The harvesting figure e₃₁,f²/ε is under 0.1 GPa.", "In size, the largest longitudinal d is 0.7 pC/N, along (x, y, z) = (0.82, 0.00, 0.58). The largest voltage coefficient g of a plate with electrodes on its faces, which is d over the free crystal's permittivity, both along its normal, is 5.2 mV m/N, along (x, y, z) = (0.80, 0.00, 0.59). The largest shear coefficient of any cut is 1.5 pC/N in size, with the field along c, and the shear in the plane normal to the field. The crystal isn't polar, so an equal pressure on all sides gives no polarisation.", "No total e here reaches 0.1 C/m², and two programs' values can differ by 0.02 C/m², so e and the figures that follow from it are rough."]}, "run_times": {"this_property": ["r²SCAN+rVV10 finite-difference Γ-point phonons with their ground state (6 atoms, 243 k-points): 2.8 min on 16 vCPUs (AMD EPYC).", "r²SCAN DFPT permittivity and Born charges with their ground state (6 atoms, 243 k-points, 2,592-point non-uniform k-mesh for the field's response in a reduced basis): 9.8 min on 16 vCPUs (Intel Xeon).", "r²SCAN+rVV10 single point with Berry-phase polarisation, 5 runs (6 atoms, 10×10×10 k-mesh): 52 to 78 s each on 16 vCPUs (AMD EPYC), summing to 5.3 min.", "Together these used 4.8 vCPU-hours."]}}